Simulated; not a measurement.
{"formula": "Rb3GaBi2", "space_group": "Ibam", "property": "refractive index and optical absorption", "method": {"name": "r²SCAN+rVV10 by independent particles, moved to HSE06's gap, without excitons, local fields, phonons or spin–orbit coupling", "program": "dft", "known_error": "In our test on PbTe, whose gap spin–orbit coupling nearly closes, this method falsely made it a solar cell of 28% efficiency."}, "notes": ["If p, d or f levels of Bi form a band edge, spin–orbit coupling mixes them, which can shrink the spread between polarisations.", "The remaining notes are on the crystal's structure and ground state.", "Without spin–orbit coupling, the gap in r²SCAN+rVV10 of a compound of Pb, Bi or Po can be far wider than the real one, as it is in PbTe and Bi₂Te₃.", "With spin–orbit coupling a gap in r²SCAN+rVV10 is usually too narrow, so it needn't be nearer the real one than the gap without."], "caution": "Some of these results are doubtful; see the notes after them.", "structure": {"cell": {"a": 9.004, "b": 15.251, "c": 7.511}, "sites": [["Rb", "4a", 0, 0, 0.25], ["Rb", "8j", 0.1938, 0.3278, 0], ["Ga", "4b", 0.5, 0, 0.25], ["Bi", "8j", 0.1803, 0.5906, 0]], "relaxed_in": "r²SCAN+rVV10", "starting_structure": "a calculated one, made by putting other elements into a structure from the Materials Project or the Crystallography Open Database and relaxing it with the learned potential PET-OMat"}, "values": {"refractive_index_at_long_wavelengths": 3.18, "electronic_permittivity": 10.1, "refractive_index_at_589_nm": 3.11, "refractive_index_at_589_nm_by_polarisation": {"along a": 3.25, "along b": 2.52, "along c": 3.5}, "birefringence_at_long_wavelengths": 0.199, "birefringence_at_589_nm": 0.974, "abbe_number": null, "onset_of_direct_absorption_at_1_per_μm_eV": 0.64, "onset_above_band_gap_eV": 0.2, "onset_of_direct_absorption_at_10_per_μm_eV": 1.28, "direct_absorption_at_589_nm_per_μm": 27, "efficiency_of_an_ideal_solar_cell_0.5_μm_thick_by_direct_absorption_percent": 11.1}, "ground_state": {"method": "r²SCAN+rVV10", "program": "dft", "energy_above_hull_meV_per_atom": 30, "magnetic_order": "none"}, "notes_on_the_results": {"notes": ["Spin–orbit coupling takes much of HSE06's gap, so this spectrum, which lacks it, may be far from the real one.", "Every transition is moved up by 0.17 eV, which makes the least direct gap 0.48 eV, as in HSE06. The band gap in HSE06 is 0.45 eV, and without phonons nothing is absorbed between the two.", "The transition across r²SCAN+rVV10's least direct gap, at Γ, is allowed: its Kane energy 2|p|²/m is 1.39 eV, as a mean over polarisations (0.00 along a, 4.2 along b and 0.00 along c). That is summed over the 2 transitions within about 0.03 eV of the lowest.", "Some polarisation reaches 1 per μm at 0.53 eV, and at 0.71 eV all of them do, a spread of 0.18 eV. By axis, it is first reached at 0.65 eV along a, 0.53 eV along b and 0.71 eV along c.", "Up to 7 eV, the mean ε₂, smoothed by 0.1 eV, has a peak of 11 at 3.4 eV.", "Light of 589 nm lies above the direct gap, so the index there is the real part of a complex one, which we haven't tested and which can change fast with the wavelength. The mean index doesn't rise from 656 nm to 486, where it is 3.09 and 2.88, so it has no Abbe number.", "Sunlight (AM1.5G) offers 66.8 mA/cm² above the band gap of 0.45 eV, of which a film 500 nm thick on a mirror, with no reflection at its front, absorbs 62.0. With only the radiative loss of a perfect absorber with that gap, a film's efficiency would be 11.1%.", "Spin–orbit coupling, which is left out, leaves little or no band gap, and may move the onsets too. A solar cell's efficiency could be far from this one.", "The onsets share the error of HSE06's gap. In our tests on 27 semiconductors to which it gave under 1 eV, HSE06 missed the measured gap by 0.2 eV on average.", "The remaining notes are on the crystal's structure and ground state.", "Spin–orbit coupling takes the ground state's density of states at the Fermi level from 0.00 to 0.08 per eV per atom."]}, "run_times": {"this_property": ["HSE06 single point with band energies, 2 runs (12 atoms, 32 k-points): 28 s (bands at 6 k-points) and 36 s (bands at 4 k-points) on 32 vCPUs (Intel Xeon).", "r²SCAN+rVV10 single point with independent-particle optics (12 atoms, 72 k-points, 36-point k-mesh for the optics, 156 bands, k·p interpolation between the k-points): 1.8 min on 4 vCPUs (Intel Xeon).", "r²SCAN+rVV10 single point with independent-particle optics (12 atoms, 72 k-points, 1 k-point for the optics, 18 empty bands): 68 s on 4 vCPUs (Intel Xeon).", "Together these used 46 vCPU-minutes."]}}